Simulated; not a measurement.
{"formula": "YSbSe3", "space_group": "P2_1/m", "property": "point defect", "of": {"defect": "F on Se's site", "site": ["Se", "2e", 0.1, 0.25, 0.6569]}, "method": {"name": "r²SCAN+rVV10 supercell at one k-point, searched from several starting structures in PBEsol, corrected for its size, and set against HSE06's band edges", "program": "VASP 6.6.1, with our DFT code for the band edges and the permittivity, and pydefect 0.10.1 for the correction"}, "notes": ["Charges from +1 to −1 were calculated, in a supercell of 50 atoms whose images lie 10.9 Å apart. There, at one mean-value k-point, away from Γ, VASP relaxed 13 defect structures with PBEsol, and then, with r²SCAN+rVV10, the best at each charge that the defect held. A relaxation stops, often at its first step in the second functional, once it is predicted to gain under 4 meV more in the first or 8 meV in the second, and that gain is counted. One that runs out of steps may have up to 50 meV left. The size correction (after Kumagai and Oba) uses a static permittivity of 8 to 28 by axis. Of three sites it is on the one that is lowest at a charge of +1, by 0.49 and 0.50 eV in PBEsol. Its other charges were started only there, and on another site its levels may differ.", "F₂ is taken as no richer than at 1000 K and 1 bar, and all else is at 0 K.", "The remaining notes are on the crystal's structure and ground state.", "Without spin–orbit coupling, a narrow gap in r²SCAN+rVV10 of a compound of Sb, Te, Hg or Tl can be too wide as well as too narrow."], "caution": "Some of these results are doubtful; see the notes after them.", "values": {"host_band_gap_eV": 1.33, "stable_charges": [1, 0, -1], "transition_levels": [{"charges": "+1/0", "above_valence_band_eV": 0.79, "below_conduction_band_eV": 0.54}, {"charges": "0/-1", "above_valence_band_eV": null, "below_conduction_band_eV": null}], "formation_energy_with_fermi_level_at_valence_band_top_eV": {"+1": 0.48, "0": 1.27, "-1": 2.46}, "formation_energy_with_fermi_level_in_mid_gap_eV": 1.14, "growth_for_these_energies": {"favours_the_defect": "most", "chemical_potentials_from_elements_at_0_K_eV": {"F": -4.47, "Se": -0.48}, "in_equilibrium_with": ["the phases into which the crystal would decompose, in its place", "elemental Sb", "solid Sb₂Se₃ from the Materials Project", "solid Y₂Se₃ from the Materials Project", "solid YSeF (structure by analogy)"]}, "unpaired_electrons": {"+1": 0, "0": 1, "-1": 0}, "capture_of_a_carrier": {"charge_before": 0, "captures": "hole", "zero_phonon_line_eV": 0.79, "relaxation_energy_eV": 0.63, "mean_phonon_energy_meV": 12, "huang_rhys_factor": 51.0, "classical_barrier_to_nonradiative_capture_eV": 0.01, "emission_peak_if_radiative_eV": null, "emission_width_at_300_K_eV": null}}, "structure": {"cell": {"a": 7.237, "b": 4.044, "c": 9.69, "beta": 90.37}, "sites": [["Y", "2e", 0.0745, 0.25, 0.1839], ["Sb", "2e", 0.4128, 0.25, 0.7979], ["Se", "2e", 0.1, 0.25, 0.6569], ["Se", "2e", 0.4211, 0.25, 0.3424], ["Se", "2e", 0.7718, 0.25, 0.9921]], "relaxed_in": "r²SCAN+rVV10", "starting_structure": "a calculated one from the Alexandria database"}, "ground_state": {"method": "r²SCAN+rVV10", "program": "our DFT code", "energy_above_hull_meV_per_atom": 30, "magnetic_order": "none"}, "notes_on_the_results": {"notes": ["Aligned by the mean electrostatic potential, HSE06's valence-band top lies 0.14 eV below r²SCAN+rVV10's, and its conduction-band bottom 0.16 eV above r²SCAN+rVV10's, whose gap is 1.03 eV with the supercell's settings. These values leave out spin–orbit coupling, which narrows the ground state's gap by 0.05 eV. Unless it is said below, a deep level stays put while those edges move, so its depth changes by that edge's shift.", "At the level (+1/0) the electron is localised on a single Sb (one with 4 Se neighbours), though it is at the point of spreading. Its energy is taken from the orbital that it fills, in the distorted cell with that orbital empty, since r²SCAN would spread it out, and moves with the conduction-band bottom from r²SCAN to HSE06. The level (0/−1) isn't settled, since if the localised electron comes out too deep, it comes out too near the conduction band. The crossing (+1/−1) doesn't depend on that, and lies 0.99 eV above the valence-band top.", "At a charge of +1, it has 2 Y at 2.20 Å, where Se had 1 Sb at 2.64 Å and 2 Y at 2.84 Å (of which 1 Sb is now 3.37 Å away), and lies 1.0 Å off the site. At a charge of −1, it has 2 Y at 2.19 Å, where Se had 1 Sb at 2.64 Å and 2 Y at 2.84 Å (of which 1 Sb is now 4.05 Å away), and lies 1.0 Å off the site, and one Sb atom has moved 1.2 Å away from the defect's site. At a charge of 0 the defect has the localised electron. 48% of its orbital is on one Sb, with 15% on one Se and 7% on one Y, up to 6.1 Å away. The Sb's 4 bonds to Se, of 2.66 to 3.23 Å, change by between −0.01 and +0.57 Å. The Sb moves 0.43 Å relative to those neighbours.", "These energies put the crystal 30 meV per atom above its competing phases of other formulas, so it is taken as level with them, which narrows the chemical potentials' range or fixes them.", "At a charge of 0 the defect can capture a hole from the valence-band top, which frees 0.79 eV. The atoms then move, by 5.5 amu^½ Å in mass-weighted distance, and give 0.63 eV to phonons, so the emission peaks at 0.16 eV. Of that relaxation, 0.12 eV is the correction for the cell's size, mostly for the ions' polarisation beyond it. The motion and its forces are only those within the cell. By the forces that set off that motion, the phonons' mean energy is 12 meV, and so the Huang–Rhys factor is 51. That makes the band 0.21 eV wide at half its height in the cold, and 0.43 eV at 300 K. The two states' parabolas cross 0.01 eV up, which is the classical barrier to capture without light. Any error in HSE06's gap passes into these energies. Stiff modes rule the phonons' mean energy, so the Huang–Rhys factor is a lower bound. By these energies so much of what the capture frees goes to phonons that it would hardly give light, so its peak and width are only for information. In our tests in GaN, this method's emission peaks were 0.15 to 0.9 eV too low.", "These numbers aren't settled, and are only for information. Counted from the valence-band top, the runs put the level (0/−1) at 1.19 eV.", "The charge 0 is stable by only 0.20 eV, which is within this method's error, so it may not be stable at all. Only the nearest neighbours are listed, so longer bonds may be left out."], "on_the_method": {"known_error": "Twenty donors' levels were 0.15 eV from measured ones on average, but the seven deeper than 0.1 eV were 0.4 off and the worst 1.4; formation energies were 0.5 eV off for Schottky and Frenkel pairs, nearly all in halides, and a like calculation of neutral oxygen vacancies was 0.8 eV off."}}, "run_times": {"this_property": ["Our DFT code, r²SCAN single point, 2 runs (10 atoms): 13 s (36 k-points) and 20 s (140 k-points) on 4 vCPUs (AMD EPYC).", "Our DFT code, r²SCAN single point with band energies (10 atoms, 36 k-points, bands at 86 k-points): 12 s on 16 vCPUs (AMD EPYC).", "Our DFT code, r²SCAN single point with band energies, 2 runs (10 atoms, 36 k-points): 12 s (bands at 22 k-points) and 22 s (bands at 29 k-points) on 4 vCPUs (AMD EPYC).", "Our DFT code, HSE06 single point with band energies (10 atoms, 72 k-points, bands at 3 k-points): 4.0 min on 16 vCPUs (Intel Xeon).", "Our DFT code, r²SCAN single point with band energies (10 atoms, 72 k-points, bands at 4 k-points): 11 s on 4 vCPUs (Intel Xeon 6975P-C).", "Our DFT code, r²SCAN DFPT Γ-point phonons, permittivity and Born charges with their ground state (10 atoms, 96 k-points, further k-points of its own for the field's response): 68 s on 16 vCPUs (AMD EPYC).", "pydefect, finite-size charge corrections, 16 runs: 2 to 5 s each on 4 vCPUs, summing to 43 s.", "Its runs, timed or not, include those on the perfect crystal, and any on an element, but not those behind its hull of competing phases."]}}